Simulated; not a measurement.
{"formula": "CoMnBr4", "space_group": "C2/m", "property": "one free layer's structure and bands, and the energy to peel it off the crystal", "method": {"name": "r²SCAN+U+rVV10 (U = 2.3 eV on Co and 1.7 eV on Mn), with HSE06 for the gap that is marked so", "program": "dft", "known_error": "Layers with moments or a Hubbard U are all but untested against measurement, and in our tests of r²SCAN+rVV10 on others its exfoliation energies lay within the wide scatter of measurements for three crystals and 35% under the one measurement for a fourth, the gaps of 11 monolayers were on average a fifth narrower than tunnelling spectra give on a substrate (which itself narrows them), and the ionisation energies of three dichalcogenides were within 0.15 eV of the usual values on a substrate, so that with the narrow gaps their affinities came out 0.4 to 0.6 eV too large, while wide-gap BN's ionisation energy was 1.5 eV too small. Those tests were all without HSE06."}, "notes": ["The layer's gap and levels depend on the Hubbard U, and on the program: in our tests on three such layers, two programs' gaps differed by 0.03 to 0.5 eV.", "The layer's values leave out spin–orbit coupling.", "The free layer keeps the order of spins that it has within the crystal, though the crystal as a whole is antiferromagnetic, and no other was tried.", "The shortest contact between the crystal's layers is Br–Br.", "The layer was relaxed with about 14 Å of vacuum between its images, keeping its symmetry, and wasn't tested for distortions or unstable vibrations. Its cell is converged to about 0.3% by its stress, with any steps made between relaxations in fixed cells.", "The space group and the ground state are the bulk crystal's, as are the sizes of the errors in the later notes, though their warnings about the method hold for the layer too.", "The remaining notes are on the crystal's structure and ground state.", "In our tests on five chlorides and bromides, the gap in r²SCAN with a U was up to 1.5 eV too narrow.", "r²SCAN+U+rVV10 can choose the wrong magnetic order, or give one to a crystal that really has none."], "caution": "Some of these results are doubtful; see the notes after them.", "values": {"exfoliation_energy_meV_per_Å2": 13.2, "exfoliation_energy_meV_per_atom": 55, "layer_band_gap_eV": 2.3, "layer_gap_is_direct": false, "layer_least_direct_gap_within_one_spin_eV": 3.19, "layer_valence_top_at": "Γ", "layer_conduction_bottom_at": "S", "layer_band_gap_hse06_eV": 3.2, "layer_ionisation_energy_eV": 6.8, "layer_electron_affinity_eV": 4.5, "layer_magnetic_order": "ferromagnetic", "layer_net_moment_μB_per_formula_unit": 8.0, "layer_thickness_between_outermost_nuclei_Å": 3.0, "layer_strain_when_freed_percent": 0.0, "layer_spacing_in_the_crystal_Å": 6.19, "shortest_contact_between_layers_Å": 3.85}, "structure": {"free_layer": {"layer_group_in_its_standard_setting": "p2/m11", "cell": {"a": 3.802, "b": 6.592, "gamma": 90.0}, "columns": ["element", "x", "y", "height_Å", "moment_within_its_sphere_μB"], "atoms": [["Co", 0.0, 0.0, 0.0, 2.68], ["Mn", 0.5, 0.5, 0.0, 4.55], ["Br", 0.0, 0.6744, -1.501, 0.08], ["Br", 0.5, 0.159, -1.46, 0.09], ["Br", 0.5, 0.841, 1.46, 0.09], ["Br", 0.0, 0.3256, 1.501, 0.08]], "relaxed_in": "r²SCAN+U+rVV10 (U = 2.3 eV on Co and 1.7 eV on Mn)"}, "bulk_crystal": {"cell": {"a": 14.022, "b": 3.802, "c": 6.592, "beta": 118.09}, "sites": [["Co", "2a", 0, 0, 0], ["Mn", "2d", 0, 0.5, 0.5], ["Br", "4i", 0.1206, 0, 0.4462], ["Br", "4i", 0.3817, 0, 0.0405]], "relaxed_in": "r²SCAN+U+rVV10 (U = 2.3 eV on Co and 1.7 eV on Mn)", "starting_structure": "a calculated one from the Alexandria database"}}, "ground_state": {"method": "r²SCAN+U+rVV10", "program": "dft", "energy_above_hull_meV_per_atom": 5, "magnetic_order": "antiferromagnetic"}, "notes_on_the_results": {"notes": ["The edges of the layer's gap belong to opposite spins.", "Where the edges lie is less sure than the gap, since other valleys may come close.", "In HSE06, by the DFT code, at the same positions and without spin–orbit coupling, the layer's gap is 3.20 eV. The crystal's gap in HSE06 is 3.20 eV.", "Its electrons with a Hubbard U keep the orbitals that they fill in the crystal."]}, "run_times": {"this_property": ["r²SCAN+U+rVV10 single point, 7 runs (12 atoms, 72 k-points, spin-polarised): 10 to 32 s each on 16 vCPUs (Intel Xeon), summing to 2.4 min.", "r²SCAN+U+rVV10 single point, 2 runs (6 atoms, 24 k-points, spin-polarised, cell with vacuum): 36 to 51 s each on 4 vCPUs (Intel Xeon).", "r²SCAN+U+rVV10 relaxation in a fixed cell, 3 runs (6 atoms, 24 k-points, spin-polarised, cell with vacuum, 4 steps): 16 to 21 s each on 16 vCPUs (Intel Xeon), summing to 55 s.", "r²SCAN+U+rVV10 single point with band energies, 2 runs (6 atoms, 24 k-points, spin-polarised, cell with vacuum): 25 s (bands at 51 k-points) and 35 s (bands at 38 k-points) on 16 vCPUs (Intel Xeon).", "r²SCAN+U+rVV10 single point with band energies (6 atoms, 24 k-points, bands at 13 k-points, spin-polarised, cell with vacuum): 61 s on 4 vCPUs (Intel Xeon).", "HSE06 single point with band energies, 2 runs (bands at 4 k-points, spin-polarised): 26 s (12 atoms, 30 k-points) and 41 s (6 atoms, 18 k-points, cell with vacuum) on 16 vCPUs (Intel Xeon).", "Together these used 97 vCPU-minutes."]}}